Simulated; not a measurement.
{"formula": "BaNiZn4", "space_group": "Immm", "property": "plasma frequency and Fermi velocity", "method": {"name": "r²SCAN", "program": "The DFT code and BoltzTraP2 26.3.1", "known_error": "In our tests on 28 metals, its plasma frequencies missed the measured ones by 13% in the median and were mostly too high, most of all in the magnets Fe and FeSn, at 1.7 and 2.6 times the measured."}, "notes": ["BoltzTraP2 interpolated the bands from 941 irreducible k-points. The sums over the Fermi surface are at 300 K, without spin–orbit coupling. The plasma frequency is Drude's, unscreened. All electrons are taken to have one mean free path λ, which isn't calculated. Correlations that make electrons heavier are left out."], "structure": {"cell": {"a": 4.914, "b": 6.341, "c": 16.052}, "sites": [["Ba", "4i", 0, 0, 0.281], ["Ni", "4e", 0.2337, 0, 0], ["Zn", "4h", 0, 0.187, 0.5], ["Zn", "4j", 0.5, 0, 0.126], ["Zn", "8l", 0, 0.2862, 0.083]], "relaxed_in": "r²SCAN", "starting_structure": "a calculated one from the Alexandria database"}, "values": {"plasma_frequency_eV": 2.99, "rms_fermi_velocity_1e5_m_per_s": 4.07, "resistivity_times_mean_free_path_1e-16_ohm_m2": 25.1, "lowest_plasma_frequency_eV": 2.43, "highest_plasma_frequency_eV": 3.3, "resistivity_times_mean_free_path_along_best_axis_1e-16_ohm_m2": 21.5, "resistivity_times_mean_free_path_along_worst_axis_1e-16_ohm_m2": 36.6}, "ground_state": {"method": "r²SCAN", "program": "dft", "energy_above_hull_meV_per_atom": 115, "magnetic_order": "none"}, "notes_on_the_results": {"notes": ["The plasma frequency is 3.30 eV along b, 3.18 along a and 2.43 along c, with a root mean square of 2.99. On their own k-mesh, these sums have 0.43 states per eV and atom at the Fermi level.", "The resistivity times λ is 21.5 × 10⁻¹⁶ Ω m² along b, 21.8 along a and 36.6 along c, with a harmonic mean of 25.1."]}, "run_times": {"this_property": ["r²SCAN single point with band energies, 7 runs (12 atoms, 200 k-points): from 9 s (bands at 65 k-points) to 37 s (bands at 941 k-points) on 16 vCPUs (AMD EPYC), summing to 2.8 min.", "BoltzTraP2, band interpolation and Boltzmann transport, 4 runs (12 atoms, 7 bands): from 3 s (65 irreducible k-points) to 11 s (941 irreducible k-points) on 4 vCPUs (Intel Xeon), summing to 25 s.", "Together these used 47 vCPU-minutes."]}}